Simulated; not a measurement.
{"formula": "ErBiW2O9", "space_group": "Pnma", "property": "an insulator's optical gap, which is its quasiparticle gap less the exciton's binding", "method": {"name": "G₀W₀ with the Bethe–Salpeter equation, starting from the crystal as relaxed in r²SCAN", "program": "dft", "as_run": ["Optical gap by G₀W₀ and the Bethe–Salpeter equation, in the DFT code, from r²SCAN's states on its structure from r²SCAN. Spin–orbit coupling, phonons and the ions' screening are left out."], "by_quantity": ["optical gap: G₀W₀ and the Bethe–Salpeter equation, for the lowest exciton, which may be dark or indirect"], "in_general": "The lowest singlet exciton's binding energy is taken off G₀W₀'s gap from r²SCAN, which copper can make 1 eV too low. Spin–orbit coupling, phonons and the ions' screening are left out. The result missed 45 measured optical gaps above 3 eV by 0.4 eV on average, against HSE06's 0.8. It was 0.3 eV too high in d⁰ and f⁰ oxides under 5 eV, probably partly because our basis is incomplete, and averaged 0.3 too low above 5 eV. The DFT code calculates the quasiparticle levels and solves the equation. Our own scripts extrapolate both in k-points and basis, subtract the binding from the gap, and use the Wannier–Mott formula for an exciton that is too wide.", "caveats": ["No parameter was fitted to measurement, but r²SCAN is G₀W₀'s usual start here because it came nearest to measured gaps in tests, which may have included this crystal.", "Our PAW files hold the 4f electrons of Er in the core, as those of a trivalent ion, so its 4f moments and levels are left out unless a method treats that shell by name."]}, "notes": ["Optical gap by G₀W₀ and the Bethe–Salpeter equation, in the DFT code, from r²SCAN's states on its structure from r²SCAN. Spin–orbit coupling, phonons and the ions' screening are left out."], "structure": {"cell": {"a": 31.866, "b": 5.627, "c": 3.935}, "sites": [["Er", "4c", 0.1678, 0.25, 0.2371], ["Bi", "4c", 0.0277, 0.25, 0.7872], ["W", "4c", 0.2937, 0.25, 0.2957], ["W", "4c", 0.4199, 0.25, 0.7906], ["O", "4c", 0.2387, 0.25, 0.229], ["O", "4c", 0.2975, 0.25, 0.7482], ["O", "4c", 0.426, 0.25, 0.2453], ["O", "8d", 0.0292, 0.5213, 0.2383], ["O", "8d", 0.1141, 0.5012, 0.2366], ["O", "8d", 0.1788, 0.0283, 0.7326]], "relaxed_in": "r²SCAN", "starting_structure": "a calculated one from the Materials Project"}, "values": {"optical_gap_by_G₀W₀_and_the_Bethe–Salpeter_equation_in_eV": 4.13, "energy_of_the_lowest_direct_exciton_by_G₀W₀_and_the_Bethe–Salpeter_equation_in_eV": 4.3, "excess_of_the_least_direct_gap_over_the_band_gap_by_G₀W₀_before_the_exciton_in_eV": 0.17, "binding_energy_of_the_exciton_that_the_optical_gap_counts_in_eV": 0.6, "band_gap_by_G₀W₀_before_the_exciton_in_eV": 4.73, "is_found_to_have_a_dark_or_weak_lowest_exciton_with_no_bright_line_within_0.4_eV_(counted_as_no_if_its_brightness_isn't_calculated)": false}, "notes_on_the_results": {"notes": ["Band gap by G₀W₀: 4.73 eV, indirect, from the zone-boundary point k = (0, 0.5, 0.5) to a point near k = (0, 0, 0.38). The least direct gap is 4.90 eV, at the zone-boundary point k = (0, 0, 0.5). In r²SCAN the conduction-band bottom lies elsewhere, at Γ. G₀W₀ puts the band there 0.08 eV above its own bottom. Here k is in the reciprocal axes of the conventional cell.", "G₀W₀ changes the order of r²SCAN's bands near the gap, so the lowest exciton isn't the one that r²SCAN's bands give, which is bound by 0.56 eV. On G₀W₀'s own levels, with an electronic permittivity of 4.20 in the random-phase approximation, the equation binds the lowest one by 0.60 eV below the least direct gap. That is from one coarse k-mesh, which tends to bind too strongly, and the exciton's brightness isn't known.", "Optical gap: 4.13 eV, with a numerical error of about 0.24 eV. The binding energy is taken off the band gap, which lies a little under the least direct one.", "The 4f electrons of Er are held in the core, so this is the gap between the other bands, and any 4f level inside it is missed. There is no harder PAW file with that core, so every run has the usual one for Er. Spin–orbit coupling on Bi and W can narrow the gap by tenths of an eV or more where their p or d states form a band edge, above all a degenerate one, and any change that the coupling has been found to make in this crystal's gap by another method is a guide to how much."], "on_the_method": {"caveats": ["On G₀W₀'s own levels, with an electronic permittivity of 4.20 in the random-phase approximation, the equation binds the lowest one by 0.60 eV below the least direct gap. That is from one coarse k-mesh, which tends to bind too strongly, and the exciton's brightness isn't known."], "uncertainty_of_the_calculation": {"optical gap": "0.24 eV"}}}, "run_times": {"this_calculation": ["G₀W₀@r²SCAN quasiparticle energies with their ground state, 3 runs (52 atoms): from 31 s (2 k-points, 1,818 bands, 100 eV screening cutoff) to 4.8 min (6 k-points, 1,818 bands, 100 eV screening cutoff) on 16 vCPUs, summing to 9.1 min.", "G₀W₀@r²SCAN quasiparticle energies with their ground state, 3 runs (52 atoms): from 2.5 min (2 k-points, 3,684 bands, 165 eV screening cutoff) to 7.8 min (2 k-points, 7,005 bands, 260 eV screening cutoff) on 60 vCPUs, summing to 15 min.", "r²SCAN single point with band energies, 4 runs (52 atoms): from 18 s (20 k-points, bands at 5 k-points) to 39 s (60 k-points, bands at 12 k-points) on 16 vCPUs, summing to 2.0 min.", "r²SCAN DFPT permittivity and Born charges with their ground state (52 atoms, 35 k-points, 48-point k-mesh for the field's response in a reduced basis): 8.7 min on 16 vCPUs (AMD EPYC).", "BSE@r²SCAN singlet and triplet excitons with their ground state and RPA screening, 3 runs (52 atoms, 53 valence and 12 conduction bands, 567 empty bands in the screening, 50 eV screening cutoff): from 5.1 min (18 k-points) to 35 min (35 k-points) on 16 vCPUs, summing to 49 min.", "BSE@r²SCAN singlet and triplet excitons with their ground state and RPA screening (52 atoms, 18 k-points, 66 valence and 38 conduction bands, 1,849 empty bands in the screening, 110 eV screening cutoff): 23 min on 32 vCPUs (AMD EPYC).", "BSE@G₀W₀@r²SCAN singlet exciton with its quasiparticle energies and ground state (52 atoms, 18 k-points, 53 valence and 12 conduction bands, 1,602 empty bands in the screening, 100 eV screening cutoff): 3.4 h on 16 vCPUs (Intel Xeon).", "Together these used 100 vCPU-hours."]}}